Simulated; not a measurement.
{"formula": "LaCu3Fe4O12", "space_group": "Im-3", "property": "refractive index and optical absorption", "method": {"name": "r²SCAN+U by independent particles, moved to HSE06's gap, without excitons, local fields, phonons or spin–orbit coupling", "program": "dft", "known_error": "We have no test on magnets, and in our tests on 54 other crystals with direct gaps over 1.2 eV, it missed the refractive index measured below the gap by 3% on average."}, "notes": ["The onsets share the error of HSE06's gap. In our tests on 44 magnetic insulators of 3d metals, HSE06 missed the measured gap, mostly an edge of absorption, by 0.7 eV on average, and was usually too wide.", "The remaining notes are on the crystal's structure and ground state.", "The measured crystal that matches it was made under high pressure, and may be only metastable at normal pressure.", "In our tests on oxides, the gap in r²SCAN with a U missed measured ones by 0.5 eV on average, and was about as often too wide as too narrow.", "r²SCAN+U can choose the wrong magnetic order, or give one to a crystal that really has none."], "caution": "Some of these results are doubtful; see the notes after them.", "structure": {"cell": {"a": 7.425}, "sites": [["La", "2a", 0, 0, 0], ["Cu", "6b", 0, 0.5, 0.5], ["Fe", "8c", 0.25, 0.25, 0.25], ["O", "24g", 0, 0.1673, 0.313]], "relaxed_in": "r²SCAN+U (U = 2.5 eV on Fe)", "starting_structure": "a measured one from the Crystallography Open Database"}, "values": {"refractive_index_at_long_wavelengths": 2.76, "electronic_permittivity": 7.63, "refractive_index_at_589_nm": 3.63, "abbe_number": null, "onset_of_direct_absorption_at_1_per_μm_eV": 2.14, "onset_above_band_gap_eV": 0.01, "onset_of_direct_absorption_at_10_per_μm_eV": 2.28, "direct_absorption_at_589_nm_per_μm": 0, "efficiency_of_an_ideal_solar_cell_0.5_μm_thick_by_direct_absorption_percent": 19.7}, "ground_state": {"method": "r²SCAN+U", "program": "dft", "energy_above_hull_meV_per_atom": 0, "magnetic_order": "antiferromagnetic"}, "notes_on_the_results": {"notes": ["Every transition is moved up by 1.09 eV, which makes the least direct gap 2.13 eV, as in HSE06. That is also its band gap.", "The transition across r²SCAN+U's least direct gap is weak: its Kane energy 2|p|²/m is 0.20 eV, as a mean over polarisations. Several states lie at each end, and the Kane energy is summed over those at one end. The first transition at that point whose mean Kane energy is 1 eV or more lies 0.27 eV higher.", "Up to 9 eV, the mean ε₂, smoothed, has peaks of 13 at 2.5 eV, 12 at 5.2 eV and 2.7 at 6.8 eV.", "The index rises by 0.2654 from 656 to 486 nm, for an Abbe number of 10.0, which doesn't count, since the crystal absorbs at or near those wavelengths.", "Sunlight (AM1.5G) offers 11.9 mA/cm² above the band gap of 2.13 eV, of which a film 500 nm thick on a mirror, with no reflection at its front, absorbs 11.7. With only the radiative loss of a perfect absorber with that gap, a film's efficiency would be 19.7%. That is as uncertain as the absorption near the edge.", "The shift exceeds the gap that it corrects, so the strength of the absorption near the edge is uncertain. Where that absorption is strong, the index is uncertain too, even at long wavelengths. In a magnet one shift for all transitions is crude, and those within an ion's own shell, which colour many such crystals, are missing. r²SCAN+U misplaces the f levels of La, so the transitions from or to them are unreliable."]}, "run_times": {"this_property": ["HSE06 single point with band energies (40 atoms, 3×3×3 k-mesh, bands at 2 k-points, spin-polarised): 2.9 min on 32 vCPUs (AMD EPYC).", "r²SCAN+U single point with independent-particle optics, 2 runs (40 atoms, 5×5×5 k-mesh, spin-polarised): 31 s (1 k-point for the optics, 113 empty bands) and 17 min (163 empty bands) on 16 vCPUs (AMD EPYC).", "Together these used 6.2 vCPU-hours."]}}